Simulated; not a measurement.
{"formula": "CaAl2Se4", "space_group": "I422", "property": "band gap under pressure", "method": {"name": "r²SCAN+rVV10, from cells of slightly less and more volume with the shape and atoms relaxed, at 0 K", "program": "dft", "known_error": "In our tests of r²SCAN on nine mostly stiff crystals without moments, the gap's dE/d ln V was on average 1.0 eV from the measured one and its dE/dP 7 meV per GPa, though a soft crystal's error per GPa can be many times that."}, "notes": ["The remaining notes are on the crystal's structure and ground state.", "The gap in r²SCAN+rVV10 is typically 20 to 30% too narrow, by our tests."], "caution": "The crystal's structure or ground state is in some doubt; see the notes after the results.", "structure": {"cell": {"a": 7.521, "c": 6.156}, "sites": [["Ca", "2a", 0, 0, 0], ["Al", "4c", 0, 0.5, 0], ["Se", "8j", 0.1723, 0.6723, 0.25]], "relaxed_in": "r²SCAN+rVV10", "starting_structure": "a calculated one from the Alexandria database"}, "values": {"gap_slope_with_pressure_meV_per_GPa": -33.1, "gap_slope_with_log_volume_eV": 1.27, "least_direct_gap_slope_with_log_volume_eV": 1.59, "hydrostatic_bulk_modulus_GPa": 38.5}, "ground_state": {"method": "r²SCAN+rVV10", "program": "dft", "energy_above_hull_meV_per_atom": 29, "band_gap_eV": 3.26, "magnetic_order": "none"}, "notes_on_the_results": {"notes": ["With 2% less and more volume (steps of 0.02 in ln V), and the shape and atoms relaxed, the pressure changes by +0.81 and −0.73 GPa, which is a bulk modulus of 38.5 GPa. Each 1% of volume changes a by 0.42% and c by 0.17%.", "The r²SCAN+rVV10 gap changes by −27 meV when squeezed and by +24 meV when stretched, so dE/d ln V is 1.27 eV and dE/dP is −33.1 meV per GPa.", "The least direct gap changes by −34 meV when squeezed and by +30 meV when stretched, so its dE/d ln V is 1.59 eV and its dE/dP is −41.3 meV per GPa.", "The remaining notes are on the crystal's structure and ground state.", "The crystal lies 29 meV per atom above another structure of this formula, one from OQMD in space group Fddd."]}, "run_times": {"this_property": ["r²SCAN+rVV10 relaxation in a fixed cell, 4 runs (7 atoms, 6×6×6 k-mesh): from 7 s (1 step) to 14 s (3 steps) on 16 vCPUs, summing to 42 s.", "r²SCAN+rVV10 relaxation in a fixed cell (7 atoms, 6×6×6 k-mesh, 1 step): 18 s on 4 vCPUs (Intel Xeon).", "r²SCAN+rVV10 single point with band energies, 3 runs (7 atoms, 45 k-points): from 9 s (bands at 27 k-points) to 11 s (bands at 41 k-points) on 4 vCPUs (Intel Xeon), summing to 31 s.", "Together these used 14 vCPU-minutes."]}}